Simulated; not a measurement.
{"formula": "Cs2MgNp2S6", "space_group": "C2/m", "property": "Bader charges", "method": {"name": "r²SCAN+rVV10, with Bader's analysis of the density", "program": "our DFT code", "known_error": "In our tests on over 100 crystals, our DFT code's and VASP's mean charges of an element differed by 0.01 e in the median, and by about 0.3 e at most, in perchlorates, where our DFT code's match a calculation with all the electrons."}, "notes": ["A Bader charge is not an oxidation state: in a salt it's usually smaller, and in an alloy it also counts how the atoms share the space.", "Our own script averages the atoms' charges, and gives any maximum of the density on a bond between two like atoms of a non-metal or metalloid to those atoms.", "The values leave out spin–orbit coupling.", "The remaining notes are on the crystal's structure and ground state.", "A partly filled 5f shell has several states in r²SCAN, and a calculation can end in one that is up to 0.1 eV per atom above the lowest, with another gap and another ranking of the magnetic orders.", "The ground state's moments on neptunium are the spins alone, without the orbital moments that spin–orbit coupling brings. The real moments on neptunium, and their order, may be quite different, or they may vanish.", "r²SCAN puts the filled 5f levels of neptunium too high and the empty ones too low, so the real gap may be much wider than r²SCAN's.", "r²SCAN+rVV10 can choose the wrong magnetic order, or give one to a crystal that really has none."], "structure": {"cell": {"a": 6.862, "b": 11.864, "c": 8.456, "beta": 105.34}, "sites": [["Cs", "4g", 0, 0.1647, 0], ["Mg", "2c", 0, 0, 0.5], ["Np", "4h", 0, 0.3336, 0.5], ["S", "4i", 0.272, 0, 0.3253], ["S", "8j", 0.2237, 0.1663, 0.6763]], "relaxed_in": "r²SCAN+rVV10", "starting_structure": "a calculated one from the Alexandria database"}, "values": {"mean_charges_e": {"Cs": 0.82, "Mg": 1.71, "Np": 2.06, "S": -1.24}, "mean_basin_volumes_Å3": {"Cs": 37.1, "Mg": 6.1, "Np": 19.1, "S": 32.8}}, "ground_state": {"method": "r²SCAN+rVV10", "program": "our DFT code", "energy_above_hull_meV_per_atom": 0, "magnetic_order": "antiferromagnetic"}, "notes_on_the_results": {"notes": ["The basins leave out 5% of the cell, where the density is under 0.001 electrons per bohr³."]}, "run_times": {"this_property": ["Our DFT code, r²SCAN+rVV10 single point with Bader charges (22 atoms, 64 k-points, spin-polarised): 8.3 min on 16 vCPUs (AMD EPYC)."]}}